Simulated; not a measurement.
{"formula": "MgGeO3", "space_group": "C2/c", "property": "core-level binding energy in X-ray photoemission", "of": {"line": "Ge 3d5/2"}, "method": {"name": "HSE06 without the valence electrons' spin–orbit coupling, with a core electron taken out of one atom in a supercell of 60 atoms, and the valence electrons relaxed (ΔSCF)", "program": "dft", "known_error": "In our tests without moments, this calculation in HSE06 put 15 measured lines of elements past Ti too low by 0.4 to 2.8 eV, so only differences between one element's crystals should be set against measurements."}, "notes": ["The hole leaves the supercell charged. The DFT code adds 0.75 eV for its periodic images, with the electrons' permittivity of 3.1 to 3.2 that it gives in r²SCAN.", "Counted from the valence band's top, an energy tells as much of that top as of the atom's charge, and a spectrum that is counted from the Fermi level would lie higher.", "The energies are the calculation's own, with no measured line to set their scale. In the supercell, the DFT code's search for a lower state of the electrons was off. Satellites, vibrations and surfaces are left out.", "The remaining notes are on the crystal's structure and ground state.", "The gap in r²SCAN is typically 20 to 30% too narrow, by our tests."], "values": {"binding_energy_from_the_valence_band_top_eV": 28.95, "counted_from": "the valence band's top"}, "structure": {"cell": {"a": 9.603, "b": 8.932, "c": 5.162, "beta": 100.84}, "sites": [["Mg", "4e", 0, 0.0925, 0.25], ["Mg", "4e", 0, 0.7304, 0.25], ["Ge", "8f", 0.1997, 0.4052, 0.29], ["O", "8f", 0.116, 0.0904, 0.6309], ["O", "8f", 0.1172, 0.2566, 0.1182], ["O", "8f", 0.1389, 0.4302, 0.5982]], "relaxed_in": "r²SCAN", "starting_structure": "a measured one from the Crystallography Open Database"}, "ground_state": {"method": "r²SCAN", "program": "dft", "energy_above_hull_meV_per_atom": 0, "magnetic_order": "none"}, "notes_on_the_results": {"notes": ["The same calculation in plain r²SCAN gives 30.58 eV. Part of that difference is the core's own, and alike in all of the element's crystals."]}, "run_times": {"this_property": ["HSE06 single point (20 atoms, 27 k-points): 35 s on 16 vCPUs (AMD EPYC).", "r²SCAN DFPT permittivity and Born charges with their ground state (20 atoms, 48 k-points, 96-point k-mesh for the field's response in a reduced basis): 1.8 min on 16 vCPUs (Intel Xeon).", "pydefect, image-charge correction: 2 s on 4 vCPUs (AMD EPYC).", "HSE06 ΔSCF core-level binding energy from a ground state and a spin-polarised core-hole run (60 atoms, 9 k-points): 18 min on 16 vCPUs (AMD EPYC).", "r²SCAN single point (20 atoms, 27 k-points): 3 s on 4 vCPUs (AMD EPYC).", "r²SCAN ΔSCF core-level binding energy from a ground state and a spin-polarised core-hole run (60 atoms, 9 k-points): 50 s on 16 vCPUs (AMD EPYC).", "Together these used 5.7 vCPU-hours."]}}